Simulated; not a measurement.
{"material": "P4/mmm FePt(100) on Fm-3m NiSi₂(110)", "family": "joints between two conductors", "design": {"substrate": "NiSi2", "film": "FePt", "fit": 1}, "method": "One abrupt interface between two stoichiometric slabs in vacuum, at 0 K, with the film strained to the substrate. Indices are on the axes of each space group's standard setting. Each crystal was relaxed beforehand in r²SCAN+rVV10 in VASP. The learned potential PET-MAD ranked its faces and endings, and with D3 chose the arrangement, and but for magnetic metals and some other magnets set the film's thinning and inner displacements and each slab's far face, which DFT holds as they are. r²SCAN+rVV10 in our DFT code (PAW, 480 eV, dipole correction) relaxed up to 6 Å on each side of the interface, and the same atoms of each slab alone, for up to three pairs of endings. The values are those of the pair with the highest work of separation less the cost of its two cuts, which is the potential's less what the bare slabs gain in DFT.", "check_against_measurements": {"summary": "The works were compared with published values for 30 pairs. The 6 pairs of solid elements, whose values rest on estimated surface energies, were 0.27 J/m² off (root mean square), but the 24 of a metal on a carbide, nitride or boride, mostly measured as liquid drops and then raised by 28% (the median by which the solid metals' calculated surface energies exceed their liquids' measured surface tensions), were 1.3 J/m² too high on average, and their differences hardly beat predicting none (1.15 against 1.26 J/m²). The work functions of 41 faces, nearly all of elements, were 0.31 eV off, and 0.11 eV too low on average. Works between other compounds, and the distance, are unchecked. About a fifth of the library was added after this comparison: most of its magnets, ordered alloys and semimetals, every crystal of over 24 atoms, and those with Pr, Nd or a noble gas.", "properties": {"work of separation": {"bar": "missed, with an error in a change of 1.18 J/m², against a bar of 0.45 and 1.44 for predicting no change", "least_change_taken_as_resolved": "1.45 J/m²"}, "contact potential": {"bar": "missed, with an error in a change of 0.41 eV, against a bar of 0.30 and 0.82 for predicting no change", "least_change_taken_as_resolved": "0.45 eV"}}}, "warnings": ["Nothing tests how far the two crystals would react in time, or whether this interface could be grown. Other faces, endings or oxygen contents can give very different values."], "substrate": {"formula": "NiSi2", "space_group": "Fm-3m", "lattice_lengths_A": [5.375, 5.375, 5.375], "face": "(110)", "cells_in_the_ending": 1, "outer_planes_before_relaxing": "NiSi₂, NiSi₂ at 1.9 Å", "on_the_relaxed_bare_face": "each element's outermost atom lies at a depth of 0.0 Å for Si and 0.1 Å for Ni", "bare_work_function_eV": 4.7}, "film": {"formula": "FePt", "space_group": "P4/mmm", "lattice_lengths_A": [2.727, 2.727, 3.709], "face": "(100)", "cells_in_the_ending": 1, "outer_planes_before_relaxing": "Pt, Fe at 1.4 Å, Pt at 2.7 Å", "on_the_relaxed_bare_face": "each element's outermost atom lies at a depth of 0.0 Å for Pt and 1.3 Å for Fe", "note": "The lattice lengths are the unstrained crystal's, and the bare levels the strained film's.", "bare_work_function_eV": 4.73}, "fit": "2 cells of FePt(100) on 1 of NiSi₂(110), with [001] along [1-10], in 20.4 Å² and 41 atoms; the film is strained by +2.5% and −1.5% in the plane and −0.5% along its normal", "values": {"work_of_separation_J_per_m2": 4.09, "shortest_distance_across_A": 2.51, "contact_potential_eV": 0.03}, "standard_errors": {}, "definitions": {"work_of_separation_J_per_m2": "The energy to part the interface into two relaxed slabs, with the film still strained.", "shortest_distance_across_A": "The shortest distance between an atom of the substrate and one of the film.", "contact_potential_eV": "The film's work function less the substrate's, on the bare faces that join."}, "search": ["the learned potential PET-MAD, with D3's dispersion, relaxed 32 placings of 2 pairs of endings, and has a work of separation of 4.30 J/m² for this one", "NiSi₂ ends, before relaxing and in one cell of its face, in NiSi₂, NiSi₂ at 1.9 Å", "FePt ends, before relaxing and in one cell of its face, in Pt, Fe at 1.4 Å, Pt at 2.7 Å", "FePt's (100) is (110) on the fcc-like axes that are often used for it", "the potential has no spin, and was given Cr in place of Fe", "in the search, ferromagnetic FePt kept its bulk's structure throughout"], "other_endings": ["in the same DFT with FePt ending in Fe, Pt at 1.4 Å, Fe at 2.7 Å, which ranks 1.03 J/m² behind: contact potential −0.63 eV and work of separation 2.70 J/m², with a bare work function of 4.07 eV for FePt and Fe–Ni nearest across (its joined cell's furthest atom, of Si, moved 2.66 Å; less sure, for a rearranged joined cell)"], "bonding": "shortest distance across 2.51 Å (Pt–Ni, the film's atom first); contacts within 1.17 times their covalent radii and 0.7 Å of both atoms' shortest: Pt–Ni 9.8 per nm² at 2.51 Å, Pt–Si 19.6 per nm² at 2.51 Å", "structure": {"cell_A": [[3.8, 0.0, 0.0], [0.0, 5.375, 0.0], [0.0, 0.0, 40.32]], "symbols": "Ni Si Si Ni Si Si Ni Si Si Ni Si Si Ni Si Si Ni Si Si Ni Si Si Fe Pt Fe Pt Fe Pt Fe Pt Fe Pt Fe Pt Fe Pt Fe Pt Fe Pt Fe Pt", "substrate_atoms": 21, "positions_from_the_learned_potential_A": [[0.0, 0.0, 7.56], [1.9, 1.43, 7.45], [1.9, 3.95, 7.45], [1.9, 2.69, 9.5], [0.0, 4.03, 9.34], [0.0, 1.35, 9.35], [3.8, 0.0, 11.29], [1.9, 1.33, 11.3], [1.9, 4.05, 11.3], [1.9, 2.69, 13.17], [0.0, 4.03, 13.17], [0.0, 1.34, 13.17], [3.8, 5.37, 15.02], [1.9, 1.35, 15.09], [1.9, 4.03, 15.09], [1.9, 2.68, 17.01], [3.8, 4.0, 16.91], [3.8, 1.37, 16.91], [3.8, 5.37, 18.59], [1.9, 1.39, 19.05], [1.9, 3.98, 19.05], [1.9, 2.69, 32.87], [3.8, 4.03, 31.52], [1.9, 2.69, 30.16], [3.8, 4.03, 28.8], [1.9, 2.69, 27.45], [3.8, 4.03, 26.09], [1.9, 2.69, 24.74], [3.8, 4.03, 23.38], [1.9, 2.69, 22.02], [3.8, 4.03, 20.67], [1.9, 0.0, 32.87], [3.8, 1.34, 31.52], [1.9, 0.0, 30.16], [3.8, 1.34, 28.8], [1.9, 0.0, 27.45], [3.8, 1.34, 26.09], [1.9, 0.0, 24.74], [3.8, 1.34, 23.38], [1.9, 0.0, 22.02], [3.8, 1.34, 20.67]], "relaxed_positions_A": [[0.0, 0.0, 7.56], [1.9, 1.43, 7.45], [1.9, 3.95, 7.45], [1.9, 2.69, 9.5], [0.0, 4.03, 9.34], [0.0, 1.35, 9.35], [3.8, 0.0, 11.29], [1.9, 1.33, 11.3], [1.9, 4.05, 11.3], [1.9, 2.69, 13.17], [0.0, 4.03, 13.17], [0.0, 1.34, 13.17], [3.8, 5.37, 15.0], [1.9, 1.34, 15.1], [1.9, 4.03, 15.1], [1.9, 2.69, 17.0], [3.8, 4.01, 16.91], [3.8, 1.36, 16.91], [3.8, 5.38, 18.6], [1.9, 1.37, 19.07], [1.9, 4.0, 19.07], [1.9, 2.69, 32.87], [3.8, 4.03, 31.51], [1.9, 2.69, 30.16], [3.8, 4.03, 28.8], [1.9, 2.69, 27.45], [3.8, 4.03, 26.09], [1.9, 2.69, 24.76], [3.8, 4.03, 23.4], [1.9, 2.69, 22.07], [3.8, 4.02, 20.71], [1.9, 0.0, 32.87], [3.8, 1.35, 31.51], [1.9, 0.0, 30.16], [3.8, 1.35, 28.8], [1.9, 0.0, 27.45], [3.8, 1.35, 26.09], [1.9, 0.0, 24.76], [3.8, 1.35, 23.4], [1.9, 0.0, 22.07], [3.8, 1.36, 20.71]], "largest_force_eV_per_A": 0.024}, "run_times": ["structure search with the learned potential PET-MAD and D3 (41 atoms): 86 s on 16 vCPUs (AMD EPYC).", "r²SCAN+rVV10 relaxation of a slab in our DFT code, 6 runs (20 to 41 atoms): 23 to 625 s each on 16 vCPUs (AMD EPYC, Intel Xeon).", "r²SCAN+rVV10 single point of a slab in our DFT code, 5 runs (20 to 41 atoms): 20 to 132 s each on 16 vCPUs (AMD EPYC, Intel Xeon)."]}